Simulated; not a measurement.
{"formula": "Mn2Al3Si3O11(OH)3", "space_group": "P2_1/m", "property": "the elastic constants, and the bulk, shear and Young's moduli", "method": {"name": "small strains, starting from the crystal as relaxed in AM05", "program": "VASP 6.6.1", "run_in": "AM05", "as_run": ["VASP strained the relaxed crystal, in AM05."], "in_general": "The cell is strained slightly along each independent direction, its atoms are relaxed, and the elastic constants are read from the stresses, in the ground state's own method and magnetic order. The moduli are Hill's means for a dense polycrystal at 0 K. They say how a perfect crystal gives at first, and nothing of when it yields or breaks. Our DFT code, VASP or ABINIT gives the forces and stresses, and our own scripts fit the constants to them. Outside our DFT code they also relax the atoms, and they correct VASP's stress for its cutoff.", "caveats": ["This is ideal sursassite. The mineral also holds some Ca, Mg and Fe."]}, "notes": ["VASP strained the relaxed crystal, in AM05."], "values": {"bulk_modulus_in_GPa": 132, "shear_modulus_in_GPa": 76, "Young's_modulus_in_GPa": 190}, "structure": {"cell": {"a": 8.679, "b": 5.763, "c": 9.664, "beta": 109.42}, "sites": [["Mn", "2e", 0.2506, 0.25, 0.3288], ["Mn", "2e", 0.3323, 0.25, 0.6888], ["Al", "2a", 0, 0, 0], ["Al", "2b", 0.5, 0, 0], ["Al", "2c", 0, 0, 0.5], ["H", "2e", 0.0572, 0.25, 0.7374], ["H", "2e", 0.2112, 0.25, 0.9719], ["H", "2e", 0.4484, 0.25, 0.1793], ["Si", "2e", 0.6564, 0.25, 0.4865], ["Si", "2e", 0.7068, 0.25, 0.8049], ["Si", "2e", 0.8067, 0.25, 0.1941], ["O", "2e", 0.0595, 0.25, 0.6328], ["O", "2e", 0.0892, 0.25, 0.9235], ["O", "2e", 0.4113, 0.25, 0.0669], ["O", "2e", 0.4919, 0.25, 0.3473], ["O", "2e", 0.571, 0.25, 0.8922], ["O", "2e", 0.5891, 0.25, 0.6299], ["O", "2e", 0.9104, 0.25, 0.08], ["O", "2e", 0.9503, 0.25, 0.3607], ["O", "4f", 0.185, 0.5145, 0.1704], ["O", "4f", 0.2288, 0.512, 0.5012], ["O", "4f", 0.3091, 0.5211, 0.8314]], "relaxed_in": "AM05", "starting_structure": "a measured one from the Crystallography Open Database"}, "notes_on_the_results": {"notes": ["Elastic constants in GPa (atoms relaxed under strains of about 1%, x along a and y in the plane of a and b): C₁₁ = 208, C₁₂ = 87.2, C₁₃ = 77.8, C₂₂ = 277, C₂₃ = 64.4, C₃₃ = 263, C₄₄ = 56.3, C₅₅ = 77.6, C₆₆ = 86.2, C₁₅ = 21.8, C₂₅ = 16.4, C₃₅ = 0.6, C₄₆ = 16.6.", "A polycrystal, by Hill's mean: bulk modulus 132 GPa, shear modulus 75.6 GPa, Young's modulus 190 GPa, Poisson's ratio 0.26."]}, "run_times": {"this_calculation": ["The learned potential PET-OMat, finite-difference Hessian to precondition DFT's relaxation, 9 runs (50 atoms): 16 to 22 s each on 4 vCPUs (Intel Xeon), summing to 2.9 min.", "VASP, AM05 relaxation in a fixed cell for the elastic constants, 9 runs (50 atoms, 50 k-points, spin-polarised): from 14 min (3 steps) to 43 min (4 steps) on 32 vCPUs, summing to 4.2 h.", "Together these used 135 vCPU-hours."]}}